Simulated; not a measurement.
{"title": "On α-AlF₃(11-20), one Al atom takes 2 py", "sort": "ligand addition", "process": "A model of a step in thermal atomic layer etching. Materials and reagents are varied systematically, so this pair needn't be a known or workable etch.", "surface": "α-AlF₃(11-20). The reacting atom is one of the top Al atoms, chosen for its low coordination. It starts with 5 F as neighbours, of which 1 F is terminal.", "notation": "Each energy is that of its equation's right side less the left, so it's negative where energy is released. What isn't in square brackets is a gas. py is pyridine.", "series": [{"series": "On fluorides and fluorinated surfaces, a metal atom takes 2 py", "what_changes": "the surface", "here": "α-AlF₃(11-20)"}, {"series": "On surfaces of AlF₃, a metal atom takes 2 py", "what_changes": "the face or the site", "here": "α-AlF₃(11-20)"}, {"series": "On α-AlF₃(11-20), one Al atom takes 2 of a neutral base", "what_changes": "the ligand", "here": "py"}, {"series": "On α-AlF₃(11-20), one Al atom takes one py after another", "what_changes": "their number", "here": 2}], "method": {"slab": "The slab was cut from the crystal, at r²SCAN+rVV10's lattice, as a stoichiometric and nonpolar one whose ending the learned potential PET-MAD chose. Both its sides were relaxed in r²SCAN+rVV10 before its lowest atoms were held. For this record DFT relaxed all but the 20 held atoms of the slab's 128 (Al₃₂F₉₆), in a periodic cell of 11.85 by 12.49 Å at 69° (1.39 nm²) that is 30 Å high.", "dft": "Plane-wave PAW DFT in our DFT code, with a cutoff of 570 eV (around which the plane waves fade out), the Γ point alone, Gaussian smearing of 0.02 eV and a dipole correction. Each gas is one molecule in a box, at the same cutoff. Structures were converged on r²SCAN+rVV10's own forces, to 0.03 eV/Å unless a doubt says otherwise, by our optimiser, in which a learned potential only chooses the next point. Each energy is then a single point with a search for lower electronic states, magnetic ones included. The values in HSE06-D3(BJ), rev-vdW-DF2, RPBE and ωB97M-V are such single points on r²SCAN+rVV10's structures, and not those methods' own minima or saddles. RPBE has no dispersion term, so can put a state that dispersion binds, as it does a large adsorbed molecule, far too high.", "search": "Each changed surface was searched with the potential PET-MAD-S 1.6, learned from r²SCAN without spin, with D3(BJ) added, in 144 to 480 relaxations from random starts, short hot dynamics, ligands placed anew and hops of anions. Only forms in which every ligand is whole and bonded to the reacting atom, and no other metal atom has moved by over 1.6 Å, were counted. Those counts include a deeper search, from new starts and with more moves of anions, for the surface with 2 py on its Al atom and the surface without its Al atom and 3 F. The vacancy was also searched without the limit on moves. Molecules' shapes and spins were searched with the learned potential OrbMol-v2. DFT relaxed the lowest one or few of each, and its own lowest is given. A lower form may exist.", "crystal": "The bulk crystal is AlF₃ in the space group R-3c, relaxed in r²SCAN+rVV10, with a 5×5×5 mesh of k-points."}, "known_errors": ["This sort of step hasn't been checked against measurements on surfaces.", "A search with twice the effort and another seed led DFT to a form of one of the changed surfaces over 0.1 eV lower in 11 of 46 repeated cases (by up to 1.33 eV). Those repeats were made without any deeper search. On halides, slabs with 1.5 to 2.1 times the atoms changed 12 cases' energies by 0.076 eV on average (2.1% of their mean size), and by at most 0.22. VASP, on the same structures and where it found the same total moments, changed 26 cases' energies by 0.035 eV on average (1.3% of their mean size), and by at most 0.18. A finer k-mesh changed 24 cases' energies by 0.007 eV on average (0.2% of their mean size), and by at most 0.08.", "With two or more ligands on the atom, one search alone can miss a far lower form. ", "Molecules and crystals passed our check of the changes between like cases, against measured or tabulated enthalpies, which include the vibrations that these energies lack. r²SCAN+rVV10's mean errors, with their shares of the enthalpies' mean size, were 0.17 eV (5%) for 19 sublimations of halides, 0.10 eV (9%) for 13 gaseous dimers and adducts, 0.31 eV (33%) for 9 gas reactions that each exchange two to four F for Cl (half of it from InF₃ alone) and 0.33 eV (35%) for 4 reactions that form gaseous acetylacetonates. In the first two groups its values mostly lie above the enthalpies. On r²SCAN+rVV10's structures the four shares were 4, 8, 50 and 52% in HSE06-D3(BJ); 11, 10, 39 and 46% in rev-vdW-DF2; 43, 42, 41 and 53% in RPBE; 4, 5, 35 and 24% in ωB97M-V.", "Energies are electronic ones, extrapolated to no smearing, with no zero-point, thermal or entropy terms and no spin–orbit coupling. They hold for this slab and coverage, and the slab's size wasn't varied for this case.", "These are differences between minima. No barrier was calculated, nor any decomposition of the ligands, and each gas is the one written molecule, though some would condense or form larger ones."], "values": [{"quantity": "energy to take up the last ligand", "definition": "[the surface with 1 py on its Al atom] + pyridine → [the surface with 2 py on its Al atom]", "eV": {"r²SCAN+rVV10": -1.59, "HSE06-D3(BJ)": -1.48, "rev-vdW-DF2": -1.33, "RPBE": -0.04, "ωB97M-V": -1.58}, "agreement": "The 4 methods with dispersion agree on the sign, and span 0.26 eV, or 16% of r²SCAN+rVV10's value. RPBE, without dispersion, has the same sign as r²SCAN+rVV10."}, {"quantity": "energy for the atom to leave with its ligands", "definition": "[the surface with 2 py on its Al atom] → [the surface without its Al atom and 3 F] + AlF₃(py)₂", "eV": {"r²SCAN+rVV10": 5.07, "HSE06-D3(BJ)": 4.65, "rev-vdW-DF2": 4.13, "RPBE": 1.35, "ωB97M-V": 4.92}, "agreement": "The 4 methods with dispersion agree on the sign, and span 0.94 eV, or 19% of r²SCAN+rVV10's value. RPBE, without dispersion, has the same sign as r²SCAN+rVV10."}, {"quantity": "energy for the atom to leave as its plain halide", "definition": "[the starting surface] → [the surface without its Al atom and 3 F] + AlF₃", "eV": {"r²SCAN+rVV10": 4.28, "HSE06-D3(BJ)": 3.91, "rev-vdW-DF2": 3.52, "RPBE": 2.24, "ωB97M-V": 4.06}, "agreement": "The 4 methods with dispersion agree on the sign, and span 0.76 eV, or 18% of r²SCAN+rVV10's value. RPBE, without dispersion, has the same sign as r²SCAN+rVV10."}, {"quantity": "energy of the whole removal from this site", "definition": "[the starting surface] + 2 pyridine → [the surface without its Al atom and 3 F] + AlF₃(py)₂", "eV": {"r²SCAN+rVV10": 1.38, "HSE06-D3(BJ)": 1.17, "rev-vdW-DF2": 0.92, "RPBE": 0.3, "ωB97M-V": 1.28}, "agreement": "The 4 methods with dispersion agree on the sign, and span 0.46 eV, or 33% of r²SCAN+rVV10's value. RPBE, without dispersion, has the same sign as r²SCAN+rVV10."}, {"quantity": "energy of the vacancy's healing", "definition": "[the surface without its Al atom and 3 F] → [the surface without its Al atom and 3 F, with its other metal atoms free to change sites]", "eV": {"HSE06-D3(BJ)": -0.85, "rev-vdW-DF2": -0.84, "RPBE": -0.67, "ωB97M-V": -0.92}}, {"quantity": "energy of the whole removal from the bulk crystal", "definition": "[one Al atom's share of the bulk crystal] + 2 pyridine → AlF₃(py)₂", "eV": {"r²SCAN+rVV10": 0.53, "HSE06-D3(BJ)": 0.4, "rev-vdW-DF2": 0.23, "RPBE": -0.12, "ωB97M-V": 0.48}, "agreement": "The 4 methods with dispersion agree on the sign, and span 0.30 eV, or 57% of r²SCAN+rVV10's value. RPBE, without dispersion, has the opposite sign to r²SCAN+rVV10."}], "notes": ["In the search for the surface with 2 py on its Al atom, the learned potential met a form 0.28 eV below its own lowest, in which a ligand was no longer bonded to the reacting atom, and which DFT didn't calculate. That form was passed over, so the state may be metastable.", "The energies of leaving and removal are to the vacancy at the atom's own site. Adding the energy of healing gives them once its neighbours have moved."], "states": {"about": "All of these are r²SCAN+rVV10's, unless a key names another method. An atom's number is its place in the cell, and a bonded neighbour is any atom within about 1.3 times the sum of the covalent radii. A slab's gap and edges are those of the whole thin slab at its k-points, surface states and underside included, so they aren't the material's own. Where a molecule has no bound empty level, its LUMO is a state of its box. The dipole is the whole cell's, and is positive where its positive end is on top. Numbers differ from state to state. Positions are those of the reacting atom, its ligands and their bonded neighbours, or of the atoms around a vacancy, with the vacuum along +z.", "each": [{"state": "the starting surface", "formula": "Al₃₂F₉₆", "bonded_neighbours_Å": {"Al32": "F117 1.64, F90 1.76, F87 1.79, F86 1.81, F102 1.83"}, "bonds_that_tie_it_to_the_surface_Å": {"Al32": [1.76, 1.79, 1.81, 1.83]}, "bader_charges_e": {"Al32": 2.65}, "gap_eV": {"r²SCAN+rVV10": 7.12, "HSE06-D3(BJ)": 8.54}, "band_edges_from_the_vacuum_eV": {"r²SCAN+rVV10": {"highest_filled": -10.54, "lowest_empty": -3.43}, "HSE06-D3(BJ)": {"highest_filled": -11.74, "lowest_empty": -3.2}}, "dipole_e_Å": 0.0, "positions_Å": "Al32 2.21 5.83 14.37; F86 1.20 7.26 14.83; F87 0.74 5.15 13.60; F90 2.78 6.72 12.96; F102 3.07 4.34 13.75; F117 3.17 5.92 15.69"}, {"state": "the surface with 1 py on its Al atom", "formula": "Al₃₂C₅H₅NF₉₆", "other_starts_relaxed_by_dft_lie_higher_by_eV": [0.06, 0.08], "bonded_neighbours_Å": {"Al32": "F117 1.69, F86 1.84, F102 1.86, F90 1.86, F87 1.90, N129 1.99"}, "bonds_that_tie_it_to_the_surface_Å": {"Al32": [1.84, 1.86, 1.86, 1.9]}, "ligands'_bonds_to_metal_atoms_Å": ["py: N129–Al32 1.99"], "rise_from_its_starting_place_Å": 0.19, "bader_charges_e": {"Al32": 2.64, "N129": -1.46, "sum over the ligands": 0.08}, "gap_eV": {"r²SCAN+rVV10": 4.76, "HSE06-D3(BJ)": 5.58}, "dipole_e_Å": 1.1}, {"state": "the surface with 2 py on its Al atom", "formula": "Al₃₂C₁₀H₁₀N₂F₉₆", "other_starts_relaxed_by_dft_lie_higher_by_eV": [0.0, 0.07], "bonded_neighbours_Å": {"Al32": "F102 1.76, F86 1.80, F87 1.84, F90 1.86, N129 1.99, N140 2.04"}, "bonds_that_tie_it_to_the_surface_Å": {"Al32": [1.76, 1.8, 1.84, 1.86]}, "ligands'_bonds_to_metal_atoms_Å": ["py: N129–Al32 1.99", "py: N140–Al32 2.04"], "rise_from_its_starting_place_Å": 0.27, "bader_charges_e": {"Al32": 2.62, "N129": -1.48, "N140": -1.45, "sum over the ligands": 0.15}, "gap_eV": {"r²SCAN+rVV10": 4.2, "HSE06-D3(BJ)": 5.04}, "band_edges_from_the_vacuum_eV": {"r²SCAN+rVV10": {"highest_filled": -7.07, "lowest_empty": -2.88}, "HSE06-D3(BJ)": {"highest_filled": -7.52, "lowest_empty": -2.48}}, "dipole_e_Å": 1.76, "positions_Å": "Al32 2.04 5.87 14.64; F86 1.03 7.35 14.75; F87 0.74 5.22 13.51; F90 2.82 6.69 13.16; F102 3.05 4.47 14.30; N129 1.06 5.14 16.21; C130 -0.22 5.49 16.45; C131 -0.91 5.09 17.58; C132 -0.26 4.27 18.49; C133 1.05 3.89 18.24; C134 1.68 4.35 17.10; H135 -0.69 6.14 15.72; H136 -1.94 5.40 17.70; H137 -0.78 3.91 19.37; H138 1.59 3.24 18.92; H139 2.71 4.08 16.89; N140 3.29 6.82 15.93; C141 2.82 7.85 16.66; C142 3.62 8.66 17.44; C143 4.98 8.38 17.50; C144 5.46 7.27 16.82; C145 4.60 6.53 16.04; H146 1.75 8.03 16.62; H147 3.19 9.51 17.95; H148 5.65 9.01 18.07; H149 6.50 6.99 16.88; H150 4.93 5.65 15.50"}, {"state": "pyridine", "formula": "C₅H₅N", "bader_charges_e": {"N1": -1.24}}, {"state": "the surface without its Al atom and 3 F", "formula": "Al₃₁F₉₃", "other_starts_relaxed_by_dft_lie_higher_by_eV": [0.06, 0.1, 0.26, 0.53], "bonded_neighbours_Å": {"F113": "Al21 1.68", "F85": "Al16 1.67", "Al21": "F113 1.68, F88 1.82, F90 1.83, F87 1.83, F101 1.85, F89 1.87", "Al30": "F112 1.61, F73 1.71, F83 1.71, F108 1.75", "Al24": "F116 1.61, F106 1.71, F98 1.71, F104 1.71"}, "gap_eV": {"r²SCAN+rVV10": 6.67, "HSE06-D3(BJ)": 8.06}, "dipole_e_Å": 0.44, "positions_Å": "Al21 15.94 7.26 12.10; Al24 15.96 2.72 14.42; Al30 12.26 8.63 14.19; F85 12.39 5.20 13.55; F113 14.55 6.82 12.94"}, {"state": "AlF₃(py)₂", "formula": "AlC₁₀H₁₀N₂F₃", "bonded_neighbours_Å": {"Al1": "F2 1.69, F3 1.69, F4 1.69, N5 2.07, N16 2.07"}, "bader_charges_e": {"Al1": 2.6, "F2": -0.89, "F3": -0.89, "F4": -0.89, "N5": -1.39, "N16": -1.39}, "homo_lumo_gap_eV": {"r²SCAN+rVV10": 5.01, "HSE06-D3(BJ)": 5.8}, "positions_Å": "Al1 8.05 10.78 10.79; F2 8.32 9.63 9.57; F3 6.45 11.01 11.28; F4 9.33 11.65 11.48; N5 7.84 12.26 9.35; C6 7.29 11.96 8.17; C7 7.04 12.93 7.21; C8 7.38 14.25 7.48; C9 7.95 14.55 8.71; C10 8.17 13.53 9.62; H11 7.06 10.92 8.01; H12 6.60 12.64 6.27; H13 7.20 15.02 6.75; H14 8.23 15.56 8.96; H15 8.62 13.70 10.59; N16 8.29 9.32 12.23; C17 9.49 9.09 12.80; C18 9.69 8.06 13.70; C19 8.63 7.24 14.03; C20 7.39 7.48 13.45; C21 7.26 8.53 12.55; H22 10.27 9.78 12.51; H23 10.67 7.92 14.13; H24 8.76 6.43 14.74; H25 6.53 6.86 13.68; H26 6.32 8.77 12.08"}, {"state": "AlF₃", "formula": "AlF₃", "bonded_neighbours_Å": {"Al1": "F4 1.63, F3 1.63, F2 1.63"}, "bader_charges_e": {"Al1": 2.6, "F4": -0.87}}, {"state": "the surface without its Al atom and 3 F, with its other metal atoms free to change sites", "formula": "Al₃₁F₉₃", "other_starts_relaxed_by_dft_lie_higher_by_eV": [0.0, 0.1], "bonded_neighbours_Å": {"F88": "Al30 1.76, Al21 1.79", "F85": "Al16 1.80, Al30 1.84", "Al30": "F113 1.63, F88 1.76, F73 1.78, F85 1.84, F83 1.87", "F100": "Al24 1.64", "Al27": "F111 1.62, F108 1.68, F109 1.72, F107 1.72"}, "gap_eV": {"r²SCAN+rVV10": 6.77, "HSE06-D3(BJ)": 8.18}, "dipole_e_Å": 0.13}]}, "run_times": ["r²SCAN+rVV10 relaxation in our DFT code, with the learned potential PET-MAD choosing the steps, 15 runs (124 to 150 atoms): 43 to 337 s each on 16 vCPUs (AMD EPYC, Intel Xeon).", "r²SCAN+rVV10 single point in our DFT code, with a search for lower electronic states, 15 runs (124 to 150 atoms): 50 to 324 s each on 16 vCPUs (AMD EPYC, Intel Xeon).", "search for low forms with the learned potential PET-MAD and D3(BJ), 7 runs (124 to 150 atoms): 1,296 to 3,736 s each on 16 vCPUs (AMD EPYC, Intel Xeon).", "search for low forms with the learned potential PET-MAD and D3(BJ) (128 atoms): 2,065 s on 32 vCPUs (Intel Xeon).", "rev-vdW-DF2 single point in our DFT code, with a search for lower electronic states, 5 runs (124 to 150 atoms): 34 to 110 s each on 16 vCPUs (AMD EPYC, AMD EPYC 9755, Intel Xeon, Intel Xeon 6975P-C).", "RPBE single point in our DFT code, with a search for lower electronic states, 5 runs (124 to 150 atoms): 24 to 82 s each on 16 vCPUs (AMD EPYC, Intel Xeon, Intel Xeon Platinum 8488C).", "HSE06-D3(BJ) single point in our DFT code, with a search for lower electronic states, 3 runs (124 to 128 atoms): 11 s each on one H200.", "ωB97M-V single point in our DFT code, with a search for lower electronic states, 3 runs (124 to 128 atoms): 23 to 42 s each on one H200.", "HSE06-D3(BJ) single point in our DFT code, with a search for lower electronic states, 2 runs (139 to 150 atoms): 16 to 24 s each on one H100.", "ωB97M-V single point in our DFT code, with a search for lower electronic states, 2 runs (139 to 150 atoms): 35 to 37 s each on one H100.", "search for a molecule's low forms with the learned potential OrbMol-v2, 3 runs (4 to 26 atoms): 21 to 144 s each on 8 vCPUs (AMD EPYC, Intel Xeon).", "r²SCAN+rVV10 relaxation of a molecule in our DFT code, with the learned potential OrbMol-v2 choosing the steps, 3 runs (4 to 26 atoms): 13 to 208 s each on 16 vCPUs (AMD EPYC).", "r²SCAN+rVV10 single point of a molecule in our DFT code, with a search for lower electronic states, 2 runs (4 to 11 atoms): 29 to 74 s each on 8 vCPUs (AMD EPYC).", "rev-vdW-DF2 single point of a molecule in our DFT code, with a search for lower electronic states, 2 runs (4 to 11 atoms): 18 to 30 s each on 8 vCPUs (AMD EPYC).", "RPBE single point of a molecule in our DFT code, with a search for lower electronic states, 2 runs (4 to 11 atoms): 10 to 16 s each on 8 vCPUs (AMD EPYC).", "HSE06-D3(BJ) single point of a molecule in our DFT code, with a search for lower electronic states, 2 runs (4 to 11 atoms): 20 to 37 s each on 8 vCPUs (AMD EPYC).", "ωB97M-V single point of a molecule in our DFT code, with a search for lower electronic states, 2 runs (4 to 11 atoms): 63 to 92 s each on 8 vCPUs (AMD EPYC).", "r²SCAN+rVV10 single point of a molecule in our DFT code, with a search for lower electronic states (26 atoms): 114 s on 16 vCPUs (AMD EPYC).", "rev-vdW-DF2 single point of a molecule in our DFT code, with a search for lower electronic states (26 atoms): 95 s on 16 vCPUs (Intel Xeon).", "RPBE single point of a molecule in our DFT code, with a search for lower electronic states (26 atoms): 48 s on 16 vCPUs (Intel Xeon).", "HSE06-D3(BJ) single point of a molecule in our DFT code, with a search for lower electronic states (26 atoms): 11 s on one H200.", "ωB97M-V single point of a molecule in our DFT code, with a search for lower electronic states (26 atoms): 22 s on one H200.", "r²SCAN+rVV10 single point of the bulk crystal in our DFT code, with a search for lower electronic states (8 atoms): 4 s on 16 vCPUs (AMD EPYC).", "rev-vdW-DF2 single point of the bulk crystal in our DFT code, with a search for lower electronic states (8 atoms): 4 s on 16 vCPUs (AMD EPYC).", "RPBE single point of the bulk crystal in our DFT code, with a search for lower electronic states (8 atoms): 3 s on 16 vCPUs (AMD EPYC).", "HSE06-D3(BJ) single point of the bulk crystal in our DFT code, with a search for lower electronic states (8 atoms): 42 s on 16 vCPUs (AMD EPYC).", "ωB97M-V single point of the bulk crystal in our DFT code, with a search for lower electronic states (8 atoms): 23 s on one H200."]}